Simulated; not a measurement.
{"subject": "Segregation of Si in place of W to the (112)[1-10] symmetric tilt boundary of WSi2 (C11b)", "series": ["Guests in place of W at the (112)[1-10] symmetric tilt boundary of WSi2 (C11b), in which the guest changes", "Si in place of W at the grain boundaries of WSi2 (C11b), in which the boundary changes"], "method": "Plane-wave PAW r²SCAN, at a cutoff of 330 eV, with no spin–orbit coupling, zero-point energy or entropy. The periodic cell has 168 sites and one guest for every 0.82 nm² of the boundary, 9.1 Å from its images. Its size is fixed, and its second boundary, whose atoms are held, is 14.1 Å away. The learned potential PET-MAD proposed forms at the boundary from 24 starts. r²SCAN relaxed 5 of those forms, mostly the likeliest to be lowest. The perfect crystal, in a cell of 81 sites, was searched likewise. A guest beside a vacancy wasn't tried, and a large one may lie lower there. Relaxations ran to 0.015 eV/Å, looser than the program's default, on 5 k-points with a Gaussian smearing of 0.25 eV. Each energy is a single point on 24 k-points, at a smearing of 0.15 eV, with a search for lower electronic states, extrapolated to no smearing. In those the program solves a few k-points and interpolates to the rest, which isn't its default, and the search's trials take a coarser mesh. The other cells' meshes are about as dense. The other methods are such single points on r²SCAN's lowest structures, scaled to their own volume of WSi2: PBEsol (330 eV, lengths × 0.9988) and RPBE (330 eV, lengths × 1.011). Neighbours are an element's atoms up to 1.25 times as far as its nearest. A Bader charge is left out where the program warned that the basins are ill-defined. A segregation energy is a form's energy less that of the guest's lowest form in the perfect crystal, so a negative one means that the boundary binds it. The perfect crystal's lowest form was also relaxed in r²SCAN in a cell of 432 sites. That changes its lowest energy by -0.20 eV in r²SCAN, -0.11 eV in PBEsol and -0.11 eV in RPBE, and the segregation energies count from there. Whether the guest would dissolve or precipitate isn't tested.", "known_errors": "In our tests on 6 cases in conducting compounds, twice the area moved the lowest segregation energy by 0.03 eV on average (3% of the mean size, and at most 0.05 eV), and the change in the work of separation by 0.02 eV on average (2% of the mean size, and at most 0.03 eV). Harder searches on other potentials found a form over 0.05 eV lower, in the bulk or at the boundary, in 1 of 20 random cases, and on the faces in 1 of 20. The wider cells were of NiAl, RuAl and TiN, the searches were in those, ZrN and TaN, and neither had a silicide or an antisite. In MoSi2 and WSi2 a defect's energy can converge slowly with the cell's size. So a weak binding's sign may differ at a lower coverage. ", "lab_check": "Too few measurements could be compared to pass or fail our segregation energies in conducting compounds. Against the only one, a loosely measured free energy in NiAl, r²SCAN bound the guest too strongly, by 438% of the measured size.", "clean_boundary": {"method": "r²SCAN", "crystal": "C11b", "disorientation_deg": 60.27, "energy_J_m2": 1.663, "excess_volume_A": 0.39, "work_of_separation_J_m2": 3.43, "roomiest_hole_radius_A": 2.3, "roomiest_hole_radius_in_the_bulk_A": 1.74, "repeat_in_coincidence_cells": 1, "found_by": "A search of 8,055 trials on interatomic potentials, ranked by the learned PET-MAD, varied the grains' slide, the boundary's number of atoms and its repeat, at the crystal's composition. r²SCAN relaxed the lowest candidates, and this is the lowest of those that ended soundly, or the simplest that ties with it. Another form lies within 3% of its energy."}, "in_the_perfect_crystal": [{"form": "in place of W", "r²SCAN": {"site_without_the_guest": {"neighbours": "10 Si at a mean 2.61 Å and 4 W at a mean 3.21 Å", "Voronoi_volume_A3": 13.4}, "guest_off_that_site_A": 0.42, "guest_to_neighbours_A": {"Si": [2.41, 2.41, 2.62, 2.62, 2.67, 2.67, 2.67, 2.68, 2.98, 2.98], "W": [2.92, 2.92, 3.56, 3.57]}, "guest_Voronoi_volume_A3": 13.8, "largest_move_of_the_host_A": 0.16, "guest_Bader_charge_e": 0.07}}], "at_the_boundary": [{"form": "off its site, on the plane, with one W site (the roomiest) left empty 1.6 Å away", "such_places_per_nm2": 4.88, "r²SCAN": {"site_without_the_guest": {"neighbours": "10 Si at a mean 2.69 Å and 4 W at a mean 3.38 Å", "Voronoi_volume_A3": 15.7}, "guest_off_that_site_A": 1.62, "guest_to_neighbours_A": {"Si": [2.41, 2.41, 2.45, 2.45], "W": [2.45, 2.45]}, "guest_Voronoi_volume_A3": 15.6, "largest_move_of_the_host_A": 0.12, "segregation_energy_eV": -2.69}}, {"form": "off its site, 0.4 Å from the plane, with one W site (the tightest) left empty 1.8 Å away", "such_places_per_nm2": 9.75, "r²SCAN": {"site_without_the_guest": {"neighbours": "9 Si at a mean 2.59 Å and 4 W at a mean 3.27 Å", "Voronoi_volume_A3": 14.6}, "guest_off_that_site_A": 1.84, "guest_to_neighbours_A": {"Si": [2.36, 2.41, 2.68, 2.73, 2.73, 2.79], "W": [2.52, 2.55, 2.55]}, "guest_Voronoi_volume_A3": 14.5, "largest_move_of_the_host_A": 0.11, "guest_Bader_charge_e": 0.05, "segregation_energy_eV": -2.08}}], "lowest_form": {"segregation_energy_eV": {"r²SCAN": -2.69, "PBEsol": -2.43, "RPBE": -2.39}, "agreement": "The methods agree on the sign. In r²SCAN, PBEsol and RPBE the boundary binds the guest. They span 0.30 eV, or 11% of the largest."}, "cohesion": {"method": "The cell is parted at the weakest cut that was found for the clean boundary (others may be as weak) by 13 Å of vacuum, with a dipole correction, and relaxed. The change in the work of separation is the guest's energy on the faces less that in its lowest form at the boundary (Rice and Wang's measure), so a positive one strengthens it and a negative one embrittles it. This is ideal brittle parting, with no plasticity, and it matters only as far as the guest gathers there. r²SCAN relaxed 3 of the potential's forms on the faces.", "lab_check": "Too few measurements could be compared to pass or fail our changes to cohesion in conducting compounds. r²SCAN had the right sign for 0 of 2 guests that mechanical tests find to strengthen NiAl's boundaries, or for 2 of 2 with the guest left where the cut finds it. No other compound was checked.", "with_the_guest_in_its_lowest_form_on_or_just_under_either_face": {"form": "in the outermost plane of a face that ends in Si, with one W site left empty 2.6 Å away", "r²SCAN": {"site_without_the_guest": {"neighbours": "7 Si at a mean 2.55 Å and 2 W at a mean 3.15 Å"}, "guest_off_that_site_A": 2.56, "guest_to_neighbours_A": {"Si": [2.31, 2.32, 2.33], "W": [2.64, 3.1]}, "largest_move_of_the_host_A": 2.89, "guest_Bader_charge_e": -0.02, "change_in_work_function_eV": -0.14, "segregation_energy_eV": -4.37}, "change_in_work_of_separation_eV_per_guest": {"r²SCAN": -1.69, "PBEsol": -1.65, "RPBE": -1.51}, "at_this_coverage": {"r²SCAN": {"J_m2": -0.33, "percent_of_the_clean_work": -9.6}}, "agreement": "The methods agree on the sign. In r²SCAN, PBEsol and RPBE it lowers the work of separation of the boundary. They span 0.18 eV, or 11% of the largest."}, "with_the_guest_left_where_that_cut_finds_it": {"form": "in place of W, 1.0 Å beneath the outermost plane of a face that ends in Si, though open to the vacuum", "r²SCAN": {"site_without_the_guest": {"neighbours": "7 Si at a mean 2.55 Å and 2 W at a mean 3.15 Å"}, "guest_to_neighbours_A": {"Si": [2.51, 2.51, 2.53, 2.53, 2.62, 2.67, 2.76], "W": [2.99, 3.12]}, "largest_move_of_the_host_A": 0.2, "guest_Bader_charge_e": -0.04, "change_in_work_function_eV": -0.05, "segregation_energy_eV": -4.26}, "change_in_work_of_separation_eV_per_guest": {"r²SCAN": -1.57, "PBEsol": -1.63, "RPBE": -1.39}, "at_this_coverage": {"r²SCAN": {"J_m2": -0.31, "percent_of_the_clean_work": -8.9}}, "agreement": "The methods agree on the sign. In r²SCAN, PBEsol and RPBE it lowers the work of this parting, which isn't the easiest. They span 0.24 eV, or 15% of the largest."}}, "structure": {"about": "The lowest form at the boundary, relaxed in r²SCAN, in Å, from the guest outwards. The boundary is normal to z.", "cell": [[9.084, 0.0, 0.0], [4.542, 9.029, 0.0], [0.0, 0.0, 28.266]], "atoms": "Si 0.00 0.00 0.00; Si -0.97 1.90 1.12; Si -0.97 1.90 -1.12; W -0.93 -0.35 -2.23; Si 1.50 -1.35 -1.38; Si 1.50 -1.36 1.38; W -0.93 -0.35 2.23; Si -0.91 -2.68 -1.13; Si -0.91 -2.68 1.13; Si 1.41 0.84 -2.76; Si 1.41 0.84 2.76; W -3.18 0.81 0.00; Si 1.38 3.10 1.39; Si 1.38 3.11 -1.39; Si -3.19 -1.40 -1.36; Si -3.19 -1.40 1.36; W 1.37 -3.68 0.00; Si 3.56 1.82 1.10; Si 3.56 1.82 -1.10; Si -0.89 1.91 -3.58; Si -0.89 1.91 3.58; Si -3.18 0.82 -2.77; Si -3.18 0.82 2.77; W 3.69 -0.36 -2.29; W 3.69 -0.36 2.29; Si -0.89 -2.61 -3.57; Si -0.89 -2.61 3.57; W 1.37 -1.47 -4.12; W 1.37 -1.47 4.12; W -0.90 4.17 -2.24; W -0.90 4.17 2.24; Si 1.37 -3.72 -2.77; Si 1.37 -3.72 2.77; W -3.16 -3.69 0.00; Si -0.88 -0.35 -4.81; Si -0.88 -0.35 4.82; W 1.38 3.05 -4.15; W 1.38 3.05 4.16; W -3.15 -1.47 -4.12; W -3.15 -1.47 4.12; Si 3.67 1.91 -3.57; Si 3.67 1.91 3.57; Si -3.17 -3.74 -2.77; Si -3.17 -3.74 2.77; Si 1.39 0.80 -5.43; Si 1.39 0.80 5.43; W 3.64 4.16 -2.24; W 3.64 4.16 2.24; Si 3.65 -0.35 -4.80; Si 3.65 -0.35 4.80; Si -5.41 -2.66 1.13; Si -5.41 -2.66 -1.13; Si -3.16 0.80 -5.44; Si -3.16 0.80 5.44; Si -0.89 4.17 -4.78; Si -0.89 4.17 4.78; W -0.89 1.91 -6.13; W -0.89 1.91 6.13; W -0.89 -2.61 -6.13; W -0.89 -2.61 6.13; Si 1.38 -3.71 -5.44; Si 1.38 -3.71 5.44; Si 5.85 3.11 1.34; Si 5.85 3.11 -1.34; Si -5.44 -2.61 -3.57; Si -5.44 -2.61 3.57; Si 1.38 -1.48 -6.74; Si 1.38 -1.48 6.74; Si -3.16 -3.72 -5.44; Si -3.16 -3.72 5.44; Si 3.65 4.17 -4.79; Si 3.65 4.17 4.79; W 3.66 1.91 -6.13; W 3.66 1.91 6.13; Si -0.89 -0.34 -7.43; Si -0.89 -0.34 7.44; Si 1.38 3.04 -6.74; Si 1.38 3.04 6.74; Si -3.16 -1.48 -6.73; Si -3.16 -1.48 6.73; W 5.93 3.05 -4.12; W 5.93 3.05 4.12; W 1.38 0.78 -8.04; W 1.38 0.78 8.04; Si 3.65 -0.34 -7.43; Si 3.65 -0.34 7.43; Si -0.89 4.17 -7.43; Si -0.89 4.17 7.43; W -5.43 -2.60 -6.12; W -5.43 -2.60 6.12; W -3.16 0.78 -8.04; W -3.16 0.78 8.04; Si -0.89 1.89 -8.73; Si -0.89 1.89 8.73; W 1.38 -3.74 -8.04; W 1.38 -3.74 8.04; Si -0.89 -2.62 -8.72; Si -0.89 -2.62 8.72; Si 3.65 4.17 -7.43; Si 3.65 4.17 7.43; W -3.16 -3.74 -8.05; W -3.16 -3.73 8.05; Si 5.93 3.03 -6.74; Si 5.93 3.03 6.74; Si 1.38 -1.48 -9.39; Si 1.38 -1.48 9.39; Si 3.65 1.89 -8.73; Si 3.65 1.89 8.73; Si 1.38 3.03 -9.39; Si 1.38 3.03 9.39; Si -3.16 -1.48 -9.39; Si -3.16 -1.48 9.39; W -0.89 -0.36 -10.05; W -0.89 -0.36 10.05; Si -5.43 -2.62 -8.72; Si -5.43 -2.62 8.72; W 3.65 -0.36 -10.05; W 3.65 -0.36 10.05; Si 1.38 0.78 -10.58; Si 1.38 0.78 10.58; W -0.89 4.15 -10.05; W -0.89 4.15 10.05; Si -3.16 0.78 -10.58; Si -3.16 0.78 10.58; Si 1.38 -3.74 -10.58; Si 1.38 -3.74 10.58; W 3.65 4.15 -10.05; W 3.65 4.15 10.05; Si 5.93 3.03 -9.38; Si 5.93 3.03 9.38; Si -0.89 1.89 11.38; Si -0.89 1.89 -11.38; Si -3.16 -3.74 -10.58; Si -3.16 -3.74 10.58; Si -0.89 -2.63 11.38; Si -0.89 -2.63 -11.38; Si 3.65 1.89 11.38; Si 3.65 1.89 -11.38; W 1.38 -1.49 -11.93; W 1.38 -1.49 11.93; W 1.38 3.03 -11.93; W 1.38 3.03 11.93; W -3.16 -1.49 -11.93; W -3.16 -1.49 11.93; Si -0.89 -0.45 -12.79; Si -0.89 -0.45 12.79; Si -5.43 -2.63 -11.38; Si -5.43 -2.63 11.38; Si 1.38 0.83 -13.01; Si 1.38 0.83 13.01; Si 3.65 -0.45 -12.79; Si 3.65 -0.45 12.79; Si -3.16 0.83 -13.01; Si -3.16 0.83 13.01; Si -0.89 4.06 -12.79; Si -0.89 4.06 12.79; Si 1.38 -3.69 -13.01; Si 1.38 -3.69 13.01; W 5.93 3.03 -11.93; W 5.93 3.03 11.93; Si -3.16 -3.69 -13.01; Si -3.16 -3.69 13.01; Si 3.65 4.06 -12.79; Si 3.65 4.06 12.79; W -0.89 1.85 -14.13; W -0.89 -2.67 -14.13; W 3.65 1.85 -14.13; W -5.43 -2.67 -14.13"}, "run_times": ["relaxations with the learned potential PET-MAD, which propose the guest's sites, 3 runs (81 to 168 atoms): 62 to 114 s each on 16 vCPUs (Intel Xeon).", "r²SCAN relaxation, 14 runs (81 to 168 atoms): 47 to 545 s each on 8 vCPUs (AMD EPYC, Intel Xeon).", "r²SCAN single point, with a search for lower electronic states, in the DFT code, 4 runs (81 atoms): 194 to 318 s each on 8 vCPUs (AMD EPYC).", "PBEsol stresses of the perfect crystal, for its lattice, in the DFT code (3 atoms): 22 s on 16 vCPUs (AMD EPYC).", "PBEsol single point, with a search for lower electronic states, in the DFT code, 4 runs (81 atoms): 87 to 134 s each on 8 vCPUs (AMD EPYC).", "RPBE stresses of the perfect crystal, for its lattice, in the DFT code (3 atoms): 25 s on 16 vCPUs (AMD EPYC).", "RPBE single point, with a search for lower electronic states, in the DFT code, 4 runs (81 atoms): 73 to 165 s each on 8 vCPUs (AMD EPYC).", "r²SCAN single point, with a search for lower electronic states, in the DFT code, 6 runs (168 to 432 atoms): 33 to 82 s each on one H100.", "r²SCAN single point, with a search for lower electronic states, in the DFT code, 2 runs (168 atoms): 30 to 56 s each on one H200.", "PBEsol single point, with a search for lower electronic states, in the DFT code, 4 runs (168 to 432 atoms): 19 to 29 s each on one H100.", "PBEsol single point, with a search for lower electronic states, in the DFT code, 3 runs (168 atoms): 24 to 46 s each on one H200.", "RPBE single point, with a search for lower electronic states, in the DFT code, 2 runs (168 atoms): 21 to 23 s each on one H200.", "r²SCAN relaxation, 5 runs (168 to 432 atoms): 13 to 18 s each on one H100.", "RPBE single point, with a search for lower electronic states, in the DFT code, 5 runs (168 to 432 atoms): 22 to 35 s each on one H100."]}